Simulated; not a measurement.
{"formula": "Ru2Si3", "space_group": "Pbcn", "property": "relaxed structure and ground state", "method": {"name": "HSEsol", "program": "dft", "in_general": "The crystal is relaxed with density functional theory in a plane-wave PAW code, using HSEsol, a hybrid of PBEsol with a quarter of exact exchange at short range, with spin. DFT starts from a learned potential's guess (PET-MAD or PET-OMat) where that lies near the starting structure, and from the starting structure too where the guess goes far. A few collinear magnetic orders are tried wherever a moment survives, and the relaxation keeps the starting symmetry unless such an order lowers it. All this is at 0 K, for perfectly ordered crystals, without zero-point energy, spin–orbit coupling, a Hubbard U or long-range dispersion forces. Here r²SCAN relaxes each crystal first and searches its magnetic orders. HSEsol then relaxes it again on a coarser k-mesh, and its energy is corrected to the usual mesh by the change that r²SCAN shows between the two. In HSE06, where we tested it, that leaves an error of about 2 meV per atom in an insulator, and up to 20 in a metal. Where both functionals give a crystal no moments and a gap of over 0.15 eV, and r²SCAN shows that the coarser mesh displaces its structure, that is corrected in the same way.", "caveats": ["HSEsol keeps HSE06's screening length, which HSE06's authors chose partly by its agreement with 13 solids' measured band gaps, and this crystal may have been among them."]}, "values": {"volume_Å3_per_atom": 13.3, "density_g_per_cm3": 7.15, "formation_energy_eV_per_atom": -0.843, "band_gap_eV": 1.09, "least_direct_gap_eV": 1.09, "magnetic_order": "none"}, "structure": {"cell": {"a": 10.951, "b": 8.864, "c": 5.48}, "sites": [["Ru", "4c", 0, 0.0405, 0.25], ["Ru", "4c", 0, 0.5755, 0.25], ["Ru", "8d", 0.2458, 0.1876, 0.2361], ["Si", "8d", 0.0737, 0.2071, 0.9439], ["Si", "8d", 0.1302, 0.3929, 0.3949], ["Si", "8d", 0.1797, 0.0632, 0.5864]], "relaxed_in": "HSEsol", "starting_structure": "a calculated one from the Materials Project", "before_relaxation": {"space_group": "Pbcn", "cell": {"a": 11.091, "b": 8.951, "c": 5.543}, "sites": [["Ru", "4c", 0, 0.0399, 0.25], ["Ru", "4c", 0, 0.5762, 0.25], ["Ru", "8d", 0.2456, 0.1878, 0.2369], ["Si", "8d", 0.0741, 0.2056, 0.9418], ["Si", "8d", 0.1321, 0.3962, 0.3963], ["Si", "8d", 0.1797, 0.0628, 0.5868]]}}, "notes_on_the_results": {"notes": ["Relaxed Ru₂Si₃: space group Pbcn, 40 atoms in the primitive cell, 13.30 Å³ per atom, 7.15 g/cm³", "Neighbours: Ru1 has 8 Si at 2.35 to 2.70 Å and 4 Ru (2 at 2.83 and 2 at 2.99 Å). Ru2 has 6 Si (2 at 2.30, 2 at 2.34 and 2 at 2.43 Å) and 4 Ru (2 at 2.96 and 2 at 3.05 Å). Ru3 has 7 Si at 2.33 to 2.49 Å and 4 Ru (3 at 2.96 and 1 at 2.99 Å). Si1 has 5 Ru at 2.34 to 2.57 Å and 3 Si (1 at 2.61, 1 at 2.67 and 1 at 2.77 Å). Si2 has 4 Ru at 2.30 to 2.43 Å and 2 Si at 2.71 and 2.78 Å. Si3 has 5 Ru at 2.33 to 2.70 Å and 4 Si at 2.61 to 2.78 Å.", "Formation energy: −0.843 eV per atom, from hcp Ru (space group P6_3/mmc) and Si (space group Fd-3m).", "Magnetism: no moments. No lower state with moments came from a search in r²SCAN, or from a start with high spins in HSEsol.", "r²SCAN had relaxed the crystal to 13.72 Å³ per atom.", "Band gap (HSEsol): 1.09 eV, direct, at Γ. On this structure r²SCAN's gap is 0.66 eV, and direct."]}, "run_times": {"this_calculation": ["The learned potential PET-MAD, first guess at the structure, which DFT may not use (40 atoms): 13 s on 4 vCPUs (AMD EPYC).", "r²SCAN single point, 2 runs (40 atoms): 30 s (16 k-points, spin-polarised) and 46 s (18 k-points) on 4 vCPUs.", "r²SCAN single point, 3 runs (40 atoms): from 12 s (90 k-points) to 28 s (96 k-points) on 16 vCPUs, summing to 55 s.", "r²SCAN relaxation (40 atoms, 32 k-points, 5 steps): 21 s on 16 vCPUs (AMD EPYC).", "HSEsol single point (40 atoms, 18 k-points): 2.5 min on 16 vCPUs (AMD EPYC).", "HSEsol single point, 3 runs (40 atoms): from 1.7 min (45 k-points) to 7.4 min (18 k-points, spin-polarised) on 32 vCPUs (AMD EPYC), summing to 13 min.", "HSEsol relaxation (40 atoms, 18 k-points, 7 steps): 25 min on 16 vCPUs (AMD EPYC).", "r²SCAN single point with band energies, 2 runs (40 atoms, 54 k-points): 11 s (bands at 4 k-points) and 24 s (bands at 68 k-points) on 16 vCPUs (AMD EPYC).", "Together these used 15 vCPU-hours."]}}